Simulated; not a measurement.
{"material": "amorphous Sm₂O₃ on 4H-SiC", "family": "amorphous insulators on GaN and silicon carbide", "design": {"channel": "4H-SiC", "host": "Sm", "guest": null, "share": 0.4, "nitrogen": 0}, "what": "one periodic stack of partly crystallised Sm₂O₃ and 4H-SiC(0001), with two interfaces", "formula": "Sm36C120H24O66Si120", "method": "Quenched from the melt with the learned potential PET-MAD, and partly relaxed in r²SCAN (our DFT code) with the channel's inner planes held. The barriers use this stack's line-up, HSE06 edges for the channel, and dielectric-dependent PBE0 edges for the vibrating glass. The channel is two mirrored halves, whose backs are capped with hydrogen and face each other across a gap.", "check_against_measurements": {"summary": "Barriers for holes were compared with 18 photoemission values from three groups, mostly of simple oxides on GaN. A change of insulator within one group's values was 0.63 eV off, against 1.03 eV for predicting no change, but among the metal oxides alone it was hardly better than predicting no change. Barriers for electrons failed the same check (1.6 eV off, no better than no change), and oxynitrides, the interface's own dipole and the other properties are unchecked.", "properties": {"barrier for holes": {"bar": "missed, with an error in a change of 0.63 eV, where 0.5 was allowed and predicting no change gives 1.03", "least_change_taken_as_resolved": "0.65 eV"}}, "failed": {"barrier for electrons": "an error in a change of 1.63 eV, against a bar of 0.50 and 1.60 for predicting no change"}}, "known_limit": "Against 12 measured cases on GaN and SiC, ten of this method's conduction edges were within about 0.8 eV, as often high as low. MgO's was about 3 eV too low, and that of an oxide of Al and Ti 1.5 eV too high. So a change in the barrier for electrons between insulators was no better than predicting none. Where our DFT code holds a lanthanide's 4f shell in the core, it uses pslibrary's PAW files with an added f projector. That projector was set by agreement with VASP, so a repeat in VASP isn't wholly independent.", "caveats": ["The learned potential treated Sm as Y. DFT has Sm with its 4f shell in the core, so the edges leave out any 4f levels.", "By our own rule, a cell is partly crystallised if its cations' strongest Bragg peak is over half a perfect crystal's. Glassy ones have 0.15 to 0.4 of it, and some lie between.", "The hybrid's gaps of these glasses can miss those of real films by about 2 eV either way. Silica's is 9.9 eV against a measured 8.9 (Afanas'ev and Stesmans, 2000), and MgO's barriers on GaN are 2.3 eV for holes and 0.1 for electrons, against a measured 1.2 and 2.8 (Supardan and colleagues, 2019)."], "caution": "Some of these results are doubtful; see the notes after them.", "quench_ps": 13.8, "partly_crystallised": true, "strongest_bragg_peak_of_the_cations": 0.58, "barriers_ev": {"electrons": -0.525, "holes": 2.4}, "r2scan_gap_at_one_k_point_ev": 0.765, "largest_force_left_ev_angstrom": 0.387, "structure_from_learned_potential": {"lattice_angstrom": [[9.228, 5.328, 0.0], [-9.228, 5.328, 0.0], [0.0, 0.0, 45.21]], "sites_fractional": [["Si", 0.9977, 0.4984, 0.6074], ["Si", 0.1686, 0.8386, 0.6058], ["Si", 0.9947, 0.9966, 0.6042], ["Si", 0.1602, 0.3275, 0.6077], ["Si", 0.3296, 0.6637, 0.6087], ["Si", 0.3297, 0.1653, 0.6058], ["Si", 0.4996, 0.4973, 0.609], ["Si", 0.6613, 0.8318, 0.6069], ["Si", 0.4989, 0.9994, 0.6057], ["Si", 0.6641, 0.3307, 0.6067], ["Si", 0.8368, 0.6685, 0.6077], ["Si", 0.8255, 0.1604, 0.6059], ["C", 0.1651, 0.6661, 0.5936], ["C", 0.334, 0.0019, 0.5916], ["C", 0.1633, 0.1654, 0.5922], ["C", 0.3307, 0.4966, 0.5947], ["C", 0.4948, 0.8295, 0.5928], ["C", 0.4982, 0.3329, 0.5929], ["C", 0.6663, 0.6652, 0.5943], ["C", 0.8276, 0.996, 0.5916], ["C", 0.6637, 0.1659, 0.5917], ["C", 0.832, 0.4996, 0.5935], ["C", 0.9989, 0.8317, 0.5917], ["C", 0.9967, 0.3311, 0.5932], ["Si", 0.1666, 0.6664, 0.5512], ["Si", 0.3337, 0.0005, 0.5502], ["Si", 0.1663, 0.167, 0.5504], ["Si", 0.3329, 0.4994, 0.5516], ["Si", 0.4988, 0.8323, 0.5508], ["Si", 0.4998, 0.3335, 0.5509], ["Si", 0.6666, 0.6662, 0.5514], ["Si", 0.8318, 0.9991, 0.5502], ["Si", 0.6661, 0.1667, 0.5503], ["Si", 0.8332, 0.5001, 0.551], ["Si", 0.9994, 0.8325, 0.5503], ["Si", 0.9997, 0.3332, 0.551], ["C", 0.1667, 0.5, 0.5367], ["C", 0.3333, 0.8333, 0.5367], ["C", 0.1667, 1.0, 0.5367], ["C", 0.3333, 0.3333, 0.5367], ["C", 0.5, 0.6667, 0.5367], ["C", 0.5, 0.1667, 0.5367], ["C", 0.6667, 0.5, 0.5367], ["C", 0.8333, 0.8333, 0.5367], ["C", 0.6667, 1.0, 0.5367], ["C", 0.8333, 0.3333, 0.5367], ["C", 0.0, 0.6667, 0.5367], ["C", 0.0, 0.1667, 0.5367], ["Si", 0.1667, 0.5, 0.4948], ["Si", 0.3333, 0.8333, 0.4948], ["Si", 0.1667, 1.0, 0.4948], ["Si", 0.3333, 0.3333, 0.4948], ["Si", 0.5, 0.6667, 0.4948], ["Si", 0.5, 0.1667, 0.4948], ["Si", 0.6667, 0.5, 0.4948], ["Si", 0.8333, 0.8333, 0.4948], ["Si", 0.6667, 1.0, 0.4948], ["Si", 0.8333, 0.3333, 0.4948], ["Si", 0.0, 0.6667, 0.4948], ["Si", 0.0, 0.1667, 0.4948], ["C", 0.1667, 0.6667, 0.4808], ["C", 0.3333, 0.0, 0.4808], ["C", 0.1667, 0.1667, 0.4808], ["C", 0.3333, 0.5, 0.4808], ["C", 0.5, 0.8333, 0.4808], ["C", 0.5, 0.3333, 0.4808], ["C", 0.6667, 0.6667, 0.4808], ["C", 0.8333, 0.0, 0.4808], ["C", 0.6667, 0.1667, 0.4808], ["C", 0.8333, 0.5, 0.4808], ["C", 0.0, 0.8333, 0.4808], ["C", 0.0, 0.3333, 0.4808], ["Si", 0.1667, 0.6667, 0.4391], ["Si", 0.3333, 0.0, 0.4391], ["Si", 0.1667, 0.1667, 0.4391], ["Si", 0.3333, 0.5, 0.4391], ["Si", 0.5, 0.8333, 0.4391], ["Si", 0.5, 0.3333, 0.4391], ["Si", 0.6667, 0.6667, 0.4391], ["Si", 0.8333, 0.0, 0.4391], ["Si", 0.6667, 0.1667, 0.4391], ["Si", 0.8333, 0.5, 0.4391], ["Si", 0.0, 0.8333, 0.4391], ["Si", 0.0, 0.3333, 0.4391], ["C", 1.0, 0.5, 0.4253], ["C", 0.1667, 0.8333, 0.4253], ["C", 0.0, 0.0, 0.4253], ["C", 0.1667, 0.3333, 0.4253], ["C", 0.3333, 0.6667, 0.4253], ["C", 0.3333, 0.1667, 0.4253], ["C", 0.5, 0.5, 0.4253], ["C", 0.6667, 0.8333, 0.4253], ["C", 0.5, 1.0, 0.4253], ["C", 0.6667, 0.3333, 0.4253], ["C", 0.8333, 0.6667, 0.4253], ["C", 0.8333, 0.1667, 0.4253], ["Si", 1.0, 0.5, 0.3834], ["Si", 0.1667, 0.8333, 0.3834], ["Si", 0.0, 0.0, 0.3834], ["Si", 0.1667, 0.3333, 0.3834], ["Si", 0.3333, 0.6667, 0.3834], ["Si", 0.3333, 0.1667, 0.3834], ["Si", 0.5, 0.5, 0.3834], ["Si", 0.6667, 0.8333, 0.3834], ["Si", 0.5, 1.0, 0.3834], ["Si", 0.6667, 0.3333, 0.3834], ["Si", 0.8333, 0.6667, 0.3834], ["Si", 0.8333, 0.1667, 0.3834], ["C", 0.1667, 0.6667, 0.3694], ["C", 0.3333, 0.0, 0.3694], ["C", 0.1667, 0.1667, 0.3694], ["C", 0.3333, 0.5, 0.3694], ["C", 0.5, 0.8333, 0.3694], ["C", 0.5, 0.3333, 0.3694], ["C", 0.6667, 0.6667, 0.3694], ["C", 0.8333, 0.0, 0.3694], ["C", 0.6667, 0.1667, 0.3694], ["C", 0.8333, 0.5, 0.3694], ["C", 0.0, 0.8333, 0.3694], ["C", 0.0, 0.3333, 0.3694], ["H", 0.1667, 0.6667, 0.3458], ["H", 0.3333, 0.0, 0.3458], ["H", 0.1667, 0.1667, 0.3458], ["H", 0.3333, 0.5, 0.3458], ["H", 0.5, 0.8333, 0.3458], ["H", 0.5, 0.3333, 0.3458], ["H", 0.6667, 0.6667, 0.3458], ["H", 0.8333, 0.0, 0.3458], ["H", 0.6667, 0.1667, 0.3458], ["H", 0.8333, 0.5, 0.3458], ["H", 0.0, 0.8333, 0.3458], ["H", 0.0, 0.3333, 0.3458], ["Si", 0.9982, 0.4992, 0.0043], ["Si", 0.1676, 0.8357, 0.9986], ["Si", 0.0039, 0.0044, 0.9974], ["Si", 0.171, 0.3406, 0.0005], ["Si", 0.3354, 0.6677, 0.0005], ["Si", 0.3361, 0.1688, 0.9993], ["Si", 0.5019, 0.5051, 0.0007], ["Si", 0.6682, 0.8358, 0.9995], ["Si", 0.5021, 0.9995, 0.9986], ["Si", 0.662, 0.3317, 0.9997], ["Si", 0.8332, 0.6698, 0.9984], ["Si", 0.8361, 0.1713, 0.9995], ["C", 0.1672, 0.669, 0.0138], ["C", 0.3349, 0.0005, 0.0131], ["C", 0.1685, 0.1692, 0.013], ["C", 0.3354, 0.504, 0.0151], ["C", 0.501, 0.8344, 0.014], ["C", 0.4993, 0.3352, 0.0145], ["C", 0.6694, 0.6706, 0.0143], ["C", 0.837, 0.0036, 0.0128], ["C", 0.6673, 0.1672, 0.0137], ["C", 0.8307, 0.5009, 0.0135], ["C", 0.0019, 0.8368, 0.0127], ["C", 0.001, 0.3344, 0.0152], ["Si", 0.1668, 0.6672, 0.0559], ["Si", 0.3336, 0.0001, 0.0551], ["Si", 0.1668, 0.1666, 0.055], ["Si", 0.334, 0.5008, 0.056], ["Si", 0.5004, 0.8336, 0.0555], ["Si", 0.4995, 0.3333, 0.0556], ["Si", 0.6674, 0.6677, 0.0555], ["Si", 0.8343, 0.0004, 0.0549], ["Si", 0.6664, 0.1663, 0.0553], ["Si", 0.8325, 0.5001, 0.0557], ["Si", 0.0003, 0.8345, 0.0548], ["Si", 0.9999, 0.3331, 0.0564], ["C", 0.1667, 0.5, 0.0695], ["C", 0.3333, 0.8333, 0.0695], ["C", 0.1667, 1.0, 0.0695], ["C", 0.3333, 0.3333, 0.0695], ["C", 0.5, 0.6667, 0.0695], ["C", 0.5, 0.1667, 0.0695], ["C", 0.6667, 0.5, 0.0695], ["C", 0.8333, 0.8333, 0.0695], ["C", 0.6667, 1.0, 0.0695], ["C", 0.8333, 0.3333, 0.0695], ["C", 0.0, 0.6667, 0.0695], ["C", 0.0, 0.1667, 0.0695], ["Si", 0.1667, 0.5, 0.1114], ["Si", 0.3333, 0.8333, 0.1114], ["Si", 0.1667, 1.0, 0.1114], ["Si", 0.3333, 0.3333, 0.1114], ["Si", 0.5, 0.6667, 0.1114], ["Si", 0.5, 0.1667, 0.1114], ["Si", 0.6667, 0.5, 0.1114], ["Si", 0.8333, 0.8333, 0.1114], ["Si", 0.6667, 1.0, 0.1114], ["Si", 0.8333, 0.3333, 0.1114], ["Si", 0.0, 0.6667, 0.1114], ["Si", 0.0, 0.1667, 0.1114], ["C", 0.1667, 0.6667, 0.1253], ["C", 0.3333, 0.0, 0.1253], ["C", 0.1667, 0.1667, 0.1253], ["C", 0.3333, 0.5, 0.1253], ["C", 0.5, 0.8333, 0.1253], ["C", 0.5, 0.3333, 0.1253], ["C", 0.6667, 0.6667, 0.1253], ["C", 0.8333, 0.0, 0.1253], ["C", 0.6667, 0.1667, 0.1253], ["C", 0.8333, 0.5, 0.1253], ["C", 0.0, 0.8333, 0.1253], ["C", 0.0, 0.3333, 0.1253], ["Si", 0.1667, 0.6667, 0.1671], ["Si", 0.3333, 0.0, 0.1671], ["Si", 0.1667, 0.1667, 0.1671], ["Si", 0.3333, 0.5, 0.1671], ["Si", 0.5, 0.8333, 0.1671], ["Si", 0.5, 0.3333, 0.1671], ["Si", 0.6667, 0.6667, 0.1671], ["Si", 0.8333, 0.0, 0.1671], ["Si", 0.6667, 0.1667, 0.1671], ["Si", 0.8333, 0.5, 0.1671], ["Si", 0.0, 0.8333, 0.1671], ["Si", 0.0, 0.3333, 0.1671], ["C", 1.0, 0.5, 0.1809], ["C", 0.1667, 0.8333, 0.1809], ["C", 0.0, 0.0, 0.1809], ["C", 0.1667, 0.3333, 0.1809], ["C", 0.3333, 0.6667, 0.1809], ["C", 0.3333, 0.1667, 0.1809], ["C", 0.5, 0.5, 0.1809], ["C", 0.6667, 0.8333, 0.1809], ["C", 0.5, 1.0, 0.1809], ["C", 0.6667, 0.3333, 0.1809], ["C", 0.8333, 0.6667, 0.1809], ["C", 0.8333, 0.1667, 0.1809], ["Si", 1.0, 0.5, 0.2228], ["Si", 0.1667, 0.8333, 0.2228], ["Si", 0.0, 0.0, 0.2228], ["Si", 0.1667, 0.3333, 0.2228], ["Si", 0.3333, 0.6667, 0.2228], ["Si", 0.3333, 0.1667, 0.2228], ["Si", 0.5, 0.5, 0.2228], ["Si", 0.6667, 0.8333, 0.2228], ["Si", 0.5, 1.0, 0.2228], ["Si", 0.6667, 0.3333, 0.2228], ["Si", 0.8333, 0.6667, 0.2228], ["Si", 0.8333, 0.1667, 0.2228], ["C", 0.1667, 0.6667, 0.2367], ["C", 0.3333, 0.0, 0.2367], ["C", 0.1667, 0.1667, 0.2367], ["C", 0.3333, 0.5, 0.2367], ["C", 0.5, 0.8333, 0.2367], ["C", 0.5, 0.3333, 0.2367], ["C", 0.6667, 0.6667, 0.2367], ["C", 0.8333, 0.0, 0.2367], ["C", 0.6667, 0.1667, 0.2367], ["C", 0.8333, 0.5, 0.2367], ["C", 0.0, 0.8333, 0.2367], ["C", 0.0, 0.3333, 0.2367], ["H", 0.1667, 0.6667, 0.2604], ["H", 0.3333, 0.0, 0.2604], ["H", 0.1667, 0.1667, 0.2604], ["H", 0.3333, 0.5, 0.2604], ["H", 0.5, 0.8333, 0.2604], ["H", 0.5, 0.3333, 0.2604], ["H", 0.6667, 0.6667, 0.2604], ["H", 0.8333, 0.0, 0.2604], ["H", 0.6667, 0.1667, 0.2604], ["H", 0.8333, 0.5, 0.2604], ["H", 0.0, 0.8333, 0.2604], ["H", 0.0, 0.3333, 0.2604], ["Sm", 0.8132, 0.8154, 0.9308], ["O", 0.4997, 0.51, 0.9654], ["O", 0.0296, 0.0387, 0.8497], ["O", 0.2704, 0.2176, 0.8053], ["Sm", 0.3227, 0.4707, 0.6766], ["O", 0.5596, 0.6316, 0.8105], ["O", 0.1482, 0.7141, 0.8483], ["Sm", 0.0639, 0.6966, 0.6725], ["O", 0.1845, 0.7647, 0.7482], ["O", 0.3791, 0.949, 0.6977], ["Sm", 0.0198, 0.8279, 0.8599], ["O", 0.5014, 0.0008, 0.6419], ["O", 0.065, 0.1083, 0.7563], ["Sm", 0.6934, 0.3673, 0.8614], ["Sm", 0.4661, 0.17, 0.8098], ["O", 0.7683, 0.8728, 0.7705], ["O", 0.1475, 0.4978, 0.7961], ["Sm", 0.8962, 0.3383, 0.8011], ["O", 0.2601, 0.0074, 0.877], ["O", 0.2893, 0.4574, 0.8549], ["O", 0.9329, 0.5591, 0.7783], ["Sm", 0.3969, 0.9116, 0.8643], ["O", 0.0347, 0.4202, 0.9125], ["O", 0.9967, 0.8158, 0.8061], ["O", 0.8483, 0.1892, 0.9637], ["O", 0.3216, 0.1622, 0.6421], ["O", 0.6579, 0.3278, 0.6431], ["O", 0.3092, 0.2671, 0.6997], ["O", 0.6084, 0.3092, 0.7042], ["O", 0.8918, 0.5538, 0.7069], ["Sm", 0.4784, 0.1508, 0.6713], ["O", 0.4859, 0.3578, 0.8508], ["O", 0.8212, 0.0869, 0.8132], ["O", 0.7771, 0.622, 0.8531], ["O", 0.1751, 0.8563, 0.6414], ["Sm", 0.822, 0.8647, 0.6736], ["O", 0.3398, 0.1659, 0.9631], ["O", 0.6267, 0.3164, 0.9065], ["O", 0.8516, 0.6763, 0.6451], ["Sm", 0.6908, 0.5018, 0.6762], ["Sm", 0.1253, 0.5127, 0.8688], ["Sm", 0.1575, 0.7264, 0.7988], ["Sm", 0.9484, 0.7207, 0.7389], ["O", 0.6284, 0.9282, 0.7191], ["Sm", 0.7673, 0.6069, 0.8022], ["O", 0.9012, 0.3495, 0.8516], ["O", 0.3271, 0.6698, 0.9645], ["O", 0.6516, 0.8323, 0.6433], ["Sm", 0.1406, 0.0869, 0.6752], ["O", 0.023, 0.8635, 0.6976], ["O", 0.6899, 0.361, 0.8046], ["O", 0.4619, 0.1621, 0.7599], ["Sm", 0.2534, 0.2128, 0.8628], ["O", 0.5803, 0.8426, 0.8512], ["O", 0.987, 0.9896, 0.6399], ["O", 0.8121, 0.1489, 0.6413], ["O", 0.3858, 0.9281, 0.8088], ["Sm", 0.7073, 0.3665, 0.7466], ["O", 0.0104, 0.0096, 0.9605], ["Sm", 0.559, 0.6144, 0.8611], ["O", 0.6465, 0.3229, 0.9642], ["Sm", 0.1938, 0.9982, 0.9276], ["Sm", 0.4813, 0.3573, 0.9345], ["O", 0.1676, 0.357, 0.9656], ["O", 0.1685, 0.8285, 0.9624], ["O", 0.6671, 0.8392, 0.9637], ["Sm", 0.1301, 0.615, 0.94], ["Sm", 0.4221, 0.937, 0.7435], ["O", 0.6816, 0.6774, 0.6995], ["Sm", 0.6724, 0.169, 0.9332], ["O", 0.1234, 0.4322, 0.7035], ["Sm", 0.0338, 0.2229, 0.9306], ["Sm", 0.4921, 0.7962, 0.9293], ["Sm", 0.9946, 0.0243, 0.8014], ["Sm", 0.8487, 0.0694, 0.7388], ["O", 0.3288, 0.6587, 0.6456], ["O", 0.2398, 0.2246, 0.9115], ["O", 0.5106, 0.995, 0.9627], ["Sm", 0.5786, 0.6891, 0.7406], ["O", 0.9403, 0.0941, 0.6939], ["O", 0.1474, 0.3155, 0.645], ["O", 0.3556, 0.4575, 0.7563], ["O", 0.5854, 0.1315, 0.8486], ["O", 0.5034, 0.4938, 0.6457], ["Sm", 0.2202, 0.5613, 0.7423], ["Sm", 0.2943, 0.2337, 0.7476], ["O", 0.8317, 0.6726, 0.963], ["O", 0.598, 0.6804, 0.9074], ["Sm", 0.9558, 0.2993, 0.6718], ["O", 0.8469, 0.0529, 0.9063], ["O", 0.5561, 0.9891, 0.9018], ["Sm", 0.4898, 0.8416, 0.6757], ["O", 0.2795, 0.7098, 0.9032], ["O", 0.9976, 0.8273, 0.9077], ["O", 0.4331, 0.7552, 0.7676], ["Sm", 0.5974, 0.8639, 0.803], ["O", 0.7079, 0.5774, 0.7549], ["Sm", 0.3296, 0.4548, 0.8052], ["O", 0.8214, 0.2462, 0.7557], ["O", 0.9961, 0.4979, 0.6443], ["O", 0.3958, 0.6537, 0.7079], ["Sm", 0.7629, 0.0719, 0.863]]}, "structure_after_r2scan": {"lattice_angstrom": [[9.228, 5.328, 0.0], [-9.228, 5.328, 0.0], [0.0, 0.0, 45.21]], "sites_fractional": [["Si", 0.0003, 0.5009, 0.6078], ["Si", 0.1674, 0.8361, 0.606], ["Si", 0.9966, 0.9973, 0.6037], ["Si", 0.1643, 0.3318, 0.6054], ["Si", 0.3331, 0.6673, 0.6071], ["Si", 0.3264, 0.1646, 0.6051], ["Si", 0.4997, 0.4966, 0.6063], ["Si", 0.6636, 0.8328, 0.6049], ["Si", 0.4999, 0.9991, 0.6054], ["Si", 0.6631, 0.3293, 0.6054], ["Si", 0.8316, 0.6635, 0.6059], ["Si", 0.832, 0.165, 0.6057], ["C", 0.1663, 0.6665, 0.5933], ["C", 0.3337, 0.001, 0.5918], ["C", 0.1625, 0.1657, 0.591], ["C", 0.3334, 0.5001, 0.5931], ["C", 0.4969, 0.8316, 0.5919], ["C", 0.4971, 0.3307, 0.5919], ["C", 0.6654, 0.665, 0.5924], ["C", 0.8306, 0.9984, 0.5912], ["C", 0.6657, 0.1652, 0.5918], ["C", 0.8324, 0.4976, 0.5929], ["C", 0.998, 0.8303, 0.5918], ["C", 0.9993, 0.3346, 0.5926], ["Si", 0.1666, 0.6663, 0.551], ["Si", 0.3336, 0.0003, 0.5504], ["Si", 0.1659, 0.1666, 0.5499], ["Si", 0.3335, 0.5004, 0.5509], ["Si", 0.499, 0.8328, 0.5503], ["Si", 0.4994, 0.3327, 0.5504], ["Si", 0.6665, 0.6662, 0.5506], ["Si", 0.8327, 0.9998, 0.5501], ["Si", 0.6664, 0.1664, 0.5504], ["Si", 0.8335, 0.4995, 0.5508], ["Si", 0.9994, 0.8323, 0.5503], ["Si", 0.9998, 0.3339, 0.5508], ["C", 0.1667, 0.5, 0.5367], ["C", 0.3333, 0.8333, 0.5367], ["C", 0.1667, 1.0, 0.5367], ["C", 0.3333, 0.3333, 0.5367], ["C", 0.5, 0.6667, 0.5367], ["C", 0.5, 0.1667, 0.5367], ["C", 0.6667, 0.5, 0.5367], ["C", 0.8333, 0.8333, 0.5367], ["C", 0.6667, 1.0, 0.5367], ["C", 0.8333, 0.3333, 0.5367], ["C", 0.0, 0.6667, 0.5367], ["C", 0.0, 0.1667, 0.5367], ["Si", 0.1667, 0.5, 0.4948], ["Si", 0.3333, 0.8333, 0.4948], ["Si", 0.1667, 1.0, 0.4948], ["Si", 0.3333, 0.3333, 0.4948], ["Si", 0.5, 0.6667, 0.4948], ["Si", 0.5, 0.1667, 0.4948], ["Si", 0.6667, 0.5, 0.4948], ["Si", 0.8333, 0.8333, 0.4948], ["Si", 0.6667, 1.0, 0.4948], ["Si", 0.8333, 0.3333, 0.4948], ["Si", 0.0, 0.6667, 0.4948], ["Si", 0.0, 0.1667, 0.4948], ["C", 0.1667, 0.6667, 0.4808], ["C", 0.3333, 0.0, 0.4808], ["C", 0.1667, 0.1667, 0.4808], ["C", 0.3333, 0.5, 0.4808], ["C", 0.5, 0.8333, 0.4808], ["C", 0.5, 0.3333, 0.4808], ["C", 0.6667, 0.6667, 0.4808], ["C", 0.8333, 0.0, 0.4808], ["C", 0.6667, 0.1667, 0.4808], ["C", 0.8333, 0.5, 0.4808], ["C", 0.0, 0.8333, 0.4808], ["C", 0.0, 0.3333, 0.4808], ["Si", 0.1667, 0.6667, 0.4391], ["Si", 0.3333, 0.0, 0.4391], ["Si", 0.1667, 0.1667, 0.4391], ["Si", 0.3333, 0.5, 0.4391], ["Si", 0.5, 0.8333, 0.4391], ["Si", 0.5, 0.3333, 0.4391], ["Si", 0.6667, 0.6667, 0.4391], ["Si", 0.8333, 0.0, 0.4391], ["Si", 0.6667, 0.1667, 0.4391], ["Si", 0.8333, 0.5, 0.4391], ["Si", 0.0, 0.8333, 0.4391], ["Si", 0.0, 0.3333, 0.4391], ["C", 1.0, 0.5, 0.4253], ["C", 0.1667, 0.8333, 0.4253], ["C", 0.0, 0.0, 0.4253], ["C", 0.1667, 0.3333, 0.4253], ["C", 0.3333, 0.6667, 0.4253], ["C", 0.3333, 0.1667, 0.4253], ["C", 0.5, 0.5, 0.4253], ["C", 0.6667, 0.8333, 0.4253], ["C", 0.5, 1.0, 0.4253], ["C", 0.6667, 0.3333, 0.4253], ["C", 0.8333, 0.6667, 0.4253], ["C", 0.8333, 0.1667, 0.4253], ["Si", 1.0, 0.5, 0.3834], ["Si", 0.1667, 0.8333, 0.3834], ["Si", 0.0, 0.0, 0.3834], ["Si", 0.1667, 0.3333, 0.3834], ["Si", 0.3333, 0.6667, 0.3834], ["Si", 0.3333, 0.1667, 0.3834], ["Si", 0.5, 0.5, 0.3834], ["Si", 0.6667, 0.8333, 0.3834], ["Si", 0.5, 1.0, 0.3834], ["Si", 0.6667, 0.3333, 0.3834], ["Si", 0.8333, 0.6667, 0.3834], ["Si", 0.8333, 0.1667, 0.3834], ["C", 0.1667, 0.6667, 0.3694], ["C", 0.3333, 0.0, 0.3694], ["C", 0.1667, 0.1667, 0.3694], ["C", 0.3333, 0.5, 0.3694], ["C", 0.5, 0.8333, 0.3694], ["C", 0.5, 0.3333, 0.3694], ["C", 0.6667, 0.6667, 0.3694], ["C", 0.8333, 0.0, 0.3694], ["C", 0.6667, 0.1667, 0.3694], ["C", 0.8333, 0.5, 0.3694], ["C", 0.0, 0.8333, 0.3694], ["C", 0.0, 0.3333, 0.3694], ["H", 0.1667, 0.6667, 0.3458], ["H", 0.3333, 0.0, 0.3458], ["H", 0.1667, 0.1667, 0.3458], ["H", 0.3333, 0.5, 0.3458], ["H", 0.5, 0.8333, 0.3458], ["H", 0.5, 0.3333, 0.3458], ["H", 0.6667, 0.6667, 0.3458], ["H", 0.8333, 0.0, 0.3458], ["H", 0.6667, 0.1667, 0.3458], ["H", 0.8333, 0.5, 0.3458], ["H", 0.0, 0.8333, 0.3458], ["H", 0.0, 0.3333, 0.3458], ["Si", 0.9986, 0.4984, 0.0094], ["Si", 0.1682, 0.838, 0.0002], ["Si", 0.0039, 0.002, 0.9981], ["Si", 0.1746, 0.3369, 0.0006], ["Si", 0.3283, 0.6628, 0.0001], ["Si", 0.3366, 0.1687, 0.9999], ["Si", 0.5024, 0.5091, 0.0011], ["Si", 0.6701, 0.8348, 0.9997], ["Si", 0.4984, 0.9957, 0.9989], ["Si", 0.6615, 0.3321, 0.9998], ["Si", 0.837, 0.6673, 0.9995], ["Si", 0.8346, 0.1683, 0.9998], ["C", 0.1649, 0.6685, 0.0145], ["C", 0.3359, 0.0013, 0.0138], ["C", 0.1684, 0.1666, 0.0136], ["C", 0.334, 0.503, 0.0153], ["C", 0.4989, 0.8303, 0.0132], ["C", 0.4997, 0.3373, 0.0141], ["C", 0.6726, 0.6707, 0.0144], ["C", 0.8369, 0.0029, 0.013], ["C", 0.6659, 0.1659, 0.0131], ["C", 0.8309, 0.4977, 0.0142], ["C", 0.0015, 0.8356, 0.0136], ["C", 0.0026, 0.333, 0.0144], ["Si", 0.1669, 0.6676, 0.0568], ["Si", 0.3338, 0.0007, 0.0554], ["Si", 0.1671, 0.1662, 0.0553], ["Si", 0.334, 0.5006, 0.0561], ["Si", 0.5001, 0.8324, 0.0551], ["Si", 0.4993, 0.3335, 0.0555], ["Si", 0.6681, 0.668, 0.0556], ["Si", 0.8339, 0.0, 0.055], ["Si", 0.6656, 0.1656, 0.0551], ["Si", 0.8318, 0.4995, 0.0566], ["Si", 0.0, 0.8347, 0.0553], ["Si", 0.0003, 0.3323, 0.0567], ["C", 0.1667, 0.5, 0.0695], ["C", 0.3333, 0.8333, 0.0695], ["C", 0.1667, 1.0, 0.0695], ["C", 0.3333, 0.3333, 0.0695], ["C", 0.5, 0.6667, 0.0695], ["C", 0.5, 0.1667, 0.0695], ["C", 0.6667, 0.5, 0.0695], ["C", 0.8333, 0.8333, 0.0695], ["C", 0.6667, 1.0, 0.0695], ["C", 0.8333, 0.3333, 0.0695], ["C", 0.0, 0.6667, 0.0695], ["C", 0.0, 0.1667, 0.0695], ["Si", 0.1667, 0.5, 0.1114], ["Si", 0.3333, 0.8333, 0.1114], ["Si", 0.1667, 1.0, 0.1114], ["Si", 0.3333, 0.3333, 0.1114], ["Si", 0.5, 0.6667, 0.1114], ["Si", 0.5, 0.1667, 0.1114], ["Si", 0.6667, 0.5, 0.1114], ["Si", 0.8333, 0.8333, 0.1114], ["Si", 0.6667, 1.0, 0.1114], ["Si", 0.8333, 0.3333, 0.1114], ["Si", 0.0, 0.6667, 0.1114], ["Si", 0.0, 0.1667, 0.1114], ["C", 0.1667, 0.6667, 0.1253], ["C", 0.3333, 0.0, 0.1253], ["C", 0.1667, 0.1667, 0.1253], ["C", 0.3333, 0.5, 0.1253], ["C", 0.5, 0.8333, 0.1253], ["C", 0.5, 0.3333, 0.1253], ["C", 0.6667, 0.6667, 0.1253], ["C", 0.8333, 0.0, 0.1253], ["C", 0.6667, 0.1667, 0.1253], ["C", 0.8333, 0.5, 0.1253], ["C", 0.0, 0.8333, 0.1253], ["C", 0.0, 0.3333, 0.1253], ["Si", 0.1667, 0.6667, 0.1671], ["Si", 0.3333, 0.0, 0.1671], ["Si", 0.1667, 0.1667, 0.1671], ["Si", 0.3333, 0.5, 0.1671], ["Si", 0.5, 0.8333, 0.1671], ["Si", 0.5, 0.3333, 0.1671], ["Si", 0.6667, 0.6667, 0.1671], ["Si", 0.8333, 0.0, 0.1671], ["Si", 0.6667, 0.1667, 0.1671], ["Si", 0.8333, 0.5, 0.1671], ["Si", 0.0, 0.8333, 0.1671], ["Si", 0.0, 0.3333, 0.1671], ["C", 1.0, 0.5, 0.1809], ["C", 0.1667, 0.8333, 0.1809], ["C", 0.0, 0.0, 0.1809], ["C", 0.1667, 0.3333, 0.1809], ["C", 0.3333, 0.6667, 0.1809], ["C", 0.3333, 0.1667, 0.1809], ["C", 0.5, 0.5, 0.1809], ["C", 0.6667, 0.8333, 0.1809], ["C", 0.5, 1.0, 0.1809], ["C", 0.6667, 0.3333, 0.1809], ["C", 0.8333, 0.6667, 0.1809], ["C", 0.8333, 0.1667, 0.1809], ["Si", 1.0, 0.5, 0.2228], ["Si", 0.1667, 0.8333, 0.2228], ["Si", 0.0, 0.0, 0.2228], ["Si", 0.1667, 0.3333, 0.2228], ["Si", 0.3333, 0.6667, 0.2228], ["Si", 0.3333, 0.1667, 0.2228], ["Si", 0.5, 0.5, 0.2228], ["Si", 0.6667, 0.8333, 0.2228], ["Si", 0.5, 1.0, 0.2228], ["Si", 0.6667, 0.3333, 0.2228], ["Si", 0.8333, 0.6667, 0.2228], ["Si", 0.8333, 0.1667, 0.2228], ["C", 0.1667, 0.6667, 0.2367], ["C", 0.3333, 0.0, 0.2367], ["C", 0.1667, 0.1667, 0.2367], ["C", 0.3333, 0.5, 0.2367], ["C", 0.5, 0.8333, 0.2367], ["C", 0.5, 0.3333, 0.2367], ["C", 0.6667, 0.6667, 0.2367], ["C", 0.8333, 0.0, 0.2367], ["C", 0.6667, 0.1667, 0.2367], ["C", 0.8333, 0.5, 0.2367], ["C", 0.0, 0.8333, 0.2367], ["C", 0.0, 0.3333, 0.2367], ["H", 0.1667, 0.6667, 0.2604], ["H", 0.3333, 0.0, 0.2604], ["H", 0.1667, 0.1667, 0.2604], ["H", 0.3333, 0.5, 0.2604], ["H", 0.5, 0.8333, 0.2604], ["H", 0.5, 0.3333, 0.2604], ["H", 0.6667, 0.6667, 0.2604], ["H", 0.8333, 0.0, 0.2604], ["H", 0.6667, 0.1667, 0.2604], ["H", 0.8333, 0.5, 0.2604], ["H", 0.0, 0.8333, 0.2604], ["H", 0.0, 0.3333, 0.2604], ["Sm", 0.8162, 0.7961, 0.9309], ["O", 0.5035, 0.5332, 0.966], ["O", 0.0173, 0.0197, 0.8489], ["O", 0.256, 0.1972, 0.8011], ["Sm", 0.3345, 0.4904, 0.6751], ["O", 0.5591, 0.6083, 0.807], ["O", 0.1595, 0.7075, 0.8488], ["Sm", 0.1327, 0.7158, 0.6791], ["O", 0.1715, 0.7584, 0.7482], ["O", 0.3693, 0.9323, 0.6975], ["Sm", 0.0211, 0.8082, 0.8605], ["O", 0.5034, 0.9969, 0.6418], ["O", 0.0637, 0.0358, 0.7485], ["Sm", 0.6976, 0.3474, 0.8622], ["Sm", 0.4671, 0.1585, 0.8086], ["O", 0.7823, 0.8186, 0.7709], ["O", 0.1235, 0.4658, 0.8105], ["Sm", 0.8879, 0.3066, 0.8032], ["O", 0.2605, 0.9978, 0.8768], ["O", 0.3037, 0.4467, 0.8557], ["O", 0.9396, 0.5353, 0.7763], ["Sm", 0.403, 0.8972, 0.8655], ["O", 0.0126, 0.412, 0.9126], ["O", 0.0061, 0.7957, 0.8061], ["O", 0.8478, 0.1847, 0.9638], ["O", 0.3075, 0.1618, 0.6409], ["O", 0.6552, 0.3237, 0.6418], ["O", 0.3494, 0.27, 0.6966], ["O", 0.6684, 0.2846, 0.6981], ["O", 0.9462, 0.5301, 0.711], ["Sm", 0.4536, 0.137, 0.6716], ["O", 0.4868, 0.3321, 0.8461], ["O", 0.8182, 0.0598, 0.8065], ["O", 0.7813, 0.603, 0.8515], ["O", 0.1733, 0.8482, 0.6414], ["Sm", 0.8274, 0.8388, 0.6709], ["O", 0.3438, 0.1687, 0.9637], ["O", 0.6017, 0.296, 0.9059], ["O", 0.8245, 0.6559, 0.6427], ["Sm", 0.6701, 0.4881, 0.6744], ["Sm", 0.1273, 0.4949, 0.8672], ["Sm", 0.168, 0.6981, 0.7985], ["Sm", 0.9577, 0.7395, 0.7415], ["O", 0.6026, 0.8916, 0.7351], ["Sm", 0.7709, 0.5966, 0.7994], ["O", 0.8949, 0.3015, 0.8548], ["O", 0.2979, 0.6566, 0.9646], ["O", 0.6574, 0.834, 0.6409], ["Sm", 0.1181, 0.154, 0.674], ["O", 0.0007, 0.8207, 0.6968], ["O", 0.6943, 0.3453, 0.8023], ["O", 0.4759, 0.1545, 0.7571], ["Sm", 0.2515, 0.2008, 0.8618], ["O", 0.5814, 0.8173, 0.8495], ["O", 0.9913, 0.9923, 0.6397], ["O", 0.834, 0.1645, 0.6413], ["O", 0.4002, 0.9173, 0.8041], ["Sm", 0.7324, 0.3549, 0.7446], ["O", 0.0113, 0.0018, 0.9612], ["Sm", 0.5557, 0.5886, 0.8601], ["O", 0.6513, 0.3328, 0.9641], ["Sm", 0.1978, 0.0013, 0.9293], ["Sm", 0.4773, 0.372, 0.9342], ["O", 0.1813, 0.3438, 0.9654], ["O", 0.1735, 0.8372, 0.9644], ["O", 0.6773, 0.8398, 0.9636], ["Sm", 0.0967, 0.6317, 0.9352], ["Sm", 0.4053, 0.9088, 0.7455], ["O", 0.5946, 0.6562, 0.6936], ["Sm", 0.6624, 0.1617, 0.9347], ["O", 0.1063, 0.3516, 0.6993], ["Sm", 0.031, 0.2193, 0.9308], ["Sm", 0.482, 0.7641, 0.9319], ["Sm", 0.0041, 0.0022, 0.7991], ["Sm", 0.8475, 0.0409, 0.7409], ["O", 0.3389, 0.6706, 0.6444], ["O", 0.2422, 0.2269, 0.9107], ["O", 0.4983, 0.9849, 0.9627], ["Sm", 0.5473, 0.6471, 0.7423], ["O", 0.8782, 0.0483, 0.694], ["O", 0.1663, 0.3312, 0.6419], ["O", 0.3251, 0.4261, 0.7515], ["O", 0.5915, 0.1123, 0.8465], ["O", 0.5033, 0.4891, 0.6427], ["Sm", 0.1334, 0.5005, 0.7376], ["Sm", 0.2963, 0.2076, 0.7446], ["O", 0.8483, 0.6579, 0.9642], ["O", 0.5894, 0.6383, 0.9088], ["Sm", 0.8903, 0.3157, 0.6767], ["O", 0.8777, 0.0107, 0.9047], ["O", 0.5784, 0.9708, 0.9019], ["Sm", 0.5108, 0.844, 0.6764], ["O", 0.2775, 0.7005, 0.9025], ["O", 0.0123, 0.777, 0.9106], ["O", 0.3713, 0.6795, 0.7753], ["Sm", 0.5883, 0.8418, 0.8008], ["O", 0.6993, 0.5471, 0.7461], ["Sm", 0.3202, 0.4477, 0.8018], ["O", 0.8932, 0.2663, 0.7523], ["O", 0.0034, 0.5068, 0.6448], ["O", 0.319, 0.6536, 0.7063], ["Sm", 0.7798, 0.0442, 0.8632]]}, "definitions": "The barrier for holes is the channel's valence edge less the insulator's, and that for electrons is the insulator's conduction edge less the channel's. By our own rule, the glass's valence edge passes over one filled level for every 20 anions, which in oxides usually puts it 0.2 to 0.7 eV under the highest, and with nitrogen can put it further. Its conduction edge passes over up to as many empty levels that are spread over fewer than ten atoms.", "notes_on_the_results": {"caveats": ["Half or more of this design's stacks partly crystallised, so its mean barriers aren't those of a wholly amorphous insulator."]}, "run_times": ["r²SCAN and HSE06 on the channel's crystal in our DFT code (8 atoms): 8 s on 16 vCPUs (Intel Xeon).", "melt, quench and vibrations of the glass with PET-MAD, 6 runs (95 atoms): 1,280 to 1,773 s each on 4 vCPUs (AMD EPYC).", "r²SCAN relaxation of the glass in our DFT code, 6 runs (95 atoms): 160 to 521 s each on 16 vCPUs (AMD EPYC, Intel Xeon).", "levels of the glass in our DFT code, once with HSE06 and twice with dielectric-dependent PBE0, 6 runs (95 atoms): 225 to 435 s each on 16 vCPUs (AMD EPYC, Intel Xeon).", "melt and quench of the insulator on the channel with PET-MAD, 10 runs (270 atoms): 891 to 1,647 s each on 16 vCPUs (AMD EPYC, Intel Xeon).", "r²SCAN relaxation of the stack in our DFT code, 10 runs (366 atoms): 288 to 755 s each on 16 vCPUs (AMD EPYC, Intel Xeon)."]}